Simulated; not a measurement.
{"title": "The residual resistivity of MoSi2 (C11b) with P on sites of Si, 3.2 for each 100 of all its sites, which is 5% of its Si sites", "composition, at.%": {"Mo": 33.3, "Si": 63.5, "P": 3.2}, "the perfect crystal": "MoSi2 (C11b), I4/mmm (139)", "series": ["The residual resistivity of MoSi2 (C11b) with P on sites of Si", "The residual resistivity of MoSi2 (C11b) with defects, about 3 for each 100 of all the crystal's sites", "The residual resistivity of silicides with P on sites of Si, about 3 for each 100 of all the crystal's sites"], "method": "The Kubo–Greenwood formula, summed by our own script on the levels and velocities of plane-wave PAW DFT in VASP 6.6.1, in r²SCAN, PBEsol and LDA, all on structures that PBEsol relaxed at 400 eV on 2×2×2 k-points. Each method has one self-consistent run on each cell, on 8 other inequivalent k-points, at 400 eV, with a Gaussian smearing of 0.1 eV and the PBE PAW datasets Si, P and Mo. The runs have no spin, and no moments were tried. A periodic cell conducts perfectly by itself, so each one's conductivity, as a mean over directions, was summed with an added scattering rate η of 0.1 to 0.5 eV (a Lorentzian's half width), and fitted to 1/(ρ + aη) + cη. The result is the cells' mean ρ, and the extrapolation is our own. The atoms are at rest, so it leaves out phonons, as well as grain boundaries, surfaces, spin–orbit coupling and localisation beyond the cell.", "structures found by": "Three supercells of different shapes each had 63 Mo and 126 Si sites. In each, 6 random Si atoms were replaced by P. Each cell was shaken and relaxed on the learned potential PET-MAD, and PBEsol then relaxed its atoms and its cell. The disorder is frozen in, and wasn't annealed. We didn't calculate whether the crystal would hold so much, or would hold it in this form, so a real film may instead have other defects, clusters or a second phase.", "our tests": "We compared about 680 of our results with about 3 defects for each 100 sites, in PBEsol, with the dilute limit by another method and program, which they needn't match exactly. In hosts with ample carriers, about 530 defects with no spin gave a median of 0.99 times that limit, with four fifths between 0.78 and 1.22 times, and all between 0.3 and 2.5. Another 70 weak scatterers, whose limit is under 5 µΩ·cm, gave 0.8 to 2.3 times, and 34 that were run with spin 0.2 to 1.9. In semimetals and other hosts with few carriers, 46 gave 0.1 to 3.3 times. That leaves out the cases that we call unresolved and ten whose guests lay in another place, and no larger amount was compared. The functionals share these errors, so their spread is no bound on them.", "lab check": "This method narrowly passed its lab check on crystals. r²SCAN (or PBEsol, for three with moments) was off by a factor of 1.32 on average, where our limit for passing is 1.35, against the measured residual resistivities of 21 crystals with 2 to 26% of vacancies or solutes. It gave 0.6 to 1.3 times the measured value, but 3.5 times for one nitride whose perfect crystal is unstable. It put in the right order all ten pairs that differ only in amount, and whose measured values differ by over 20%. None had interstitials or exchanged atoms, and none was of NiAl, TiN, Ru, Mo, Rh or Ir.", "doubts": ["Some of these results are doubtful; see the notes after them."], "the methods' range, as % of their mean": 8, "each element's rough share of the states at the Fermi level within the atoms' spheres, in r²SCAN, %": {"Mo": 78, "Si": 20, "P": 2}, "the first cell": {"vectors, Å": [[-11.173, 4.784, 3.906], [6.383, 9.569, 7.808], [1.598, 7.973, -11.713]], "atoms, Å": [["Si", 1.6, 7.97, -9.1], ["Si", 1.6, 7.97, -6.52], ["Si", -1.59, 11.16, -9.09], ["Si", -1.58, 11.18, -6.52], ["Si", -1.58, 4.78, -1.29], ["Si", -1.6, 4.78, 1.29], ["Si", 0.0, 6.38, -5.19], ["Si", 0.0, 6.38, -2.62], ["Si", 1.59, 11.16, -9.1], ["Si", 1.6, 11.16, -6.52], ["Si", 1.6, 4.78, -1.29], ["Si", 1.58, 4.78, 1.29], ["Si", -6.39, 12.76, -5.19], ["Si", -6.39, 12.76, -2.61], ["Si", -6.39, 6.38, 2.62], ["Si", -6.39, 6.37, 5.2], ["Si", -4.79, 7.98, -1.29], ["Si", -4.78, 7.97, 1.29], ["Si", -3.19, 9.57, -2.57], ["Si", -3.19, 12.77, -5.19], ["Si", -3.19, 12.76, -2.62], ["Si", -3.19, 6.38, 2.62], ["Si", -3.19, 6.38, 5.19], ["Si", -1.59, 7.97, -1.28], ["Si", -1.6, 7.97, 1.29], ["Si", 0.01, 9.57, -5.2], ["Si", 0.0, 9.57, -2.62], ["Si", 0.0, 12.75, -5.19], ["Si", 0.0, 12.76, -2.61], ["Si", 0.0, 6.38, 2.62], ["Si", -0.01, 6.38, 5.2], ["Si", 1.6, 7.98, -1.29], ["Si", 1.58, 7.96, 1.28], ["Si", 3.19, 9.57, -5.19], ["Si", 3.19, 9.57, -2.61], ["Si", 3.18, 12.74, -5.19], ["Si", 3.2, 12.76, -2.62], ["Si", 3.18, 6.38, 2.58], ["Si", -7.98, 11.16, -1.29], ["Si", -7.98, 11.17, 1.28], ["Si", -6.4, 15.93, -5.18], ["Si", -6.38, 15.94, -2.61], ["Si", -6.38, 9.57, 2.57], ["Si", -4.79, 11.17, -1.29], ["Si", -4.79, 11.16, 1.29], ["Si", -3.18, 15.93, -5.19], ["Si", -3.19, 15.95, -2.62], ["Si", -3.19, 9.57, 2.62], ["Si", -3.18, 9.56, 5.2], ["Si", -1.59, 11.17, -1.29], ["Si", -1.6, 11.16, 1.29], ["Si", 0.0, 15.94, -5.19], ["Si", 0.0, 15.95, -2.61], ["Si", -0.01, 9.57, 2.61], ["Si", 0.0, 9.57, 5.19], ["Si", 1.6, 11.16, -1.29], ["Si", 1.58, 11.18, 1.28], ["Si", 3.18, 15.96, -5.18], ["Si", 3.2, 15.94, -2.61], ["Si", 3.19, 9.58, 5.24], ["Si", 4.79, 11.16, -1.29], ["Si", 4.8, 11.18, 1.28], ["Si", 6.4, 15.96, -5.19], ["Si", 6.38, 15.94, -2.62], ["Si", -6.39, 12.76, 2.62], ["Si", -6.38, 12.76, 5.19], ["Si", -4.79, 14.35, -1.29], ["Si", -4.79, 14.36, 1.29], ["Si", -4.77, 17.53, -1.29], ["Si", -4.79, 17.55, 1.29], ["Si", -4.79, 11.16, 6.54], ["Si", -4.78, 11.16, 9.1], ["Si", -3.19, 12.76, 2.57], ["Si", -1.6, 14.35, -1.29], ["Si", -1.59, 14.35, 1.29], ["Si", -1.59, 17.54, -1.29], ["Si", -1.6, 17.54, 1.29], ["Si", -1.58, 11.15, 6.53], ["Si", -1.6, 11.17, 9.1], ["Si", 0.0, 12.76, 2.62], ["Si", 0.0, 12.74, 5.19], ["Si", 1.6, 14.35, -1.29], ["Si", 1.59, 14.35, 1.29], ["Si", 1.6, 17.54, -1.29], ["Si", 1.58, 17.53, 1.28], ["Si", 1.59, 11.15, 6.52], ["Si", 1.59, 11.16, 9.11], ["Si", 3.19, 12.77, 2.61], ["Si", 3.21, 12.74, 5.19], ["Si", 4.79, 14.35, -1.3], ["Si", 4.79, 14.35, 1.28], ["Si", 4.79, 17.54, -1.28], ["Si", -1.58, 7.96, -6.53], ["Si", 4.79, 11.17, 6.53], ["Si", -1.6, 1.59, 1.29], ["Si", 6.38, 12.76, 2.62], ["Si", 0.0, 3.19, -2.62], ["Si", -4.79, 14.37, 6.52], ["Si", -4.79, 14.35, 9.09], ["Si", -3.19, 15.95, 2.61], ["Si", -3.19, 15.96, 5.19], ["Si", -1.59, 20.73, -1.29], ["Si", -7.98, 11.17, -6.52], ["Si", -1.59, 14.37, 6.52], ["Si", -7.98, 4.78, 1.29], ["Si", 0.0, 15.95, 2.62], ["Si", -0.01, 15.96, 5.18], ["Si", -4.79, 11.16, -9.09], ["Si", -4.8, 11.18, -6.52], ["Si", -4.79, 4.78, 1.33], ["Si", -3.19, 6.36, -5.19], ["Si", -3.18, 6.39, -2.62], ["Si", -3.19, 19.14, 2.61], ["Si", -9.58, 9.57, -2.62], ["Si", -9.58, 6.38, 2.62], ["Si", -9.58, 6.38, 5.19], ["Si", -7.98, 7.98, -1.29], ["Si", -7.98, 7.97, 1.29], ["Si", -6.4, 9.57, -5.2], ["Si", -6.39, 9.57, -2.62], ["P", -3.19, 9.57, -5.17], ["P", 3.19, 6.37, 5.16], ["P", -6.38, 9.57, 5.16], ["P", 3.19, 9.57, 2.64], ["P", -3.19, 12.76, 5.16], ["P", -4.78, 4.79, -1.26], ["Mo", 0.0, 0.0, 0.0], ["Mo", -3.21, 3.21, -0.02], ["Mo", -1.6, 4.78, -3.9], ["Mo", 0.0, 6.37, -7.81], ["Mo", 0.0, 3.19, 0.0], ["Mo", 1.59, 4.78, -3.9], ["Mo", -7.98, 4.79, 3.9], ["Mo", -6.36, 6.36, -0.01], ["Mo", -4.77, 7.99, -3.92], ["Mo", -3.19, 9.57, -7.78], ["Mo", -3.19, 12.76, -7.8], ["Mo", -3.21, 6.36, -0.02], ["Mo", -1.61, 7.99, -3.92], ["Mo", 0.0, 9.57, -7.81], ["Mo", -1.59, 4.79, 3.9], ["Mo", 0.0, 6.38, 0.0], ["Mo", 1.59, 7.97, -3.9], ["Mo", 3.19, 9.57, -7.81], ["Mo", 1.62, 4.81, 3.92], ["Mo", -7.96, 11.15, 3.92], ["Mo", -7.98, 11.16, -3.91], ["Mo", -7.96, 8.0, 3.92], ["Mo", -6.38, 9.57, -0.01], ["Mo", -4.77, 11.14, -3.92], ["Mo", -4.81, 8.0, 3.92], ["Mo", -3.19, 9.56, 0.01], ["Mo", -1.61, 11.14, -3.92], ["Mo", -1.59, 7.98, 3.9], ["Mo", 0.01, 9.57, 0.01], ["Mo", 1.59, 11.16, -3.9], ["Mo", 1.63, 7.98, 3.9], ["Mo", 3.2, 9.57, 0.03], ["Mo", 4.79, 11.17, -3.91], ["Mo", 4.75, 7.97, 3.9], ["Mo", -6.38, 12.76, 0.0], ["Mo", -4.79, 14.36, -3.91], ["Mo", -6.41, 9.59, 7.8], ["Mo", -4.79, 11.16, 3.94], ["Mo", -3.19, 12.76, -0.01], ["Mo", -1.59, 14.35, -3.9], ["Mo", -3.2, 9.57, 7.8], ["Mo", -1.62, 11.18, 3.92], ["Mo", 0.0, 12.76, 0.0], ["Mo", 1.6, 14.35, -3.91], ["Mo", 0.0, 9.57, 7.81], ["Mo", 1.61, 11.15, 3.89], ["Mo", 3.19, 12.75, 0.0], ["Mo", 4.79, 14.35, -3.93], ["Mo", 4.79, 17.54, -3.9], ["Mo", 4.77, 11.14, 3.89], ["Mo", -4.79, 17.54, 3.9], ["Mo", -4.77, 14.33, 3.93], ["Mo", -3.19, 15.95, 0.0], ["Mo", -3.19, 12.76, 7.78], ["Mo", -1.61, 14.33, 3.93], ["Mo", 0.0, 15.94, 0.0], ["Mo", 0.01, 12.78, 7.79], ["Mo", 1.59, 14.35, 3.93], ["Mo", 3.19, 15.95, 0.0], ["Mo", -3.19, 19.14, -0.01], ["Mo", -3.19, 15.94, 7.81], ["Mo", -1.59, 17.54, 3.9], ["Mo", 0.0, 19.14, 0.0]]}, "notes_on_the_results": {"doubts": ["In r²SCAN, PBEsol and LDA the cells differ so much that the value is over 15% unsure.", "In r²SCAN, PBEsol and LDA a higher range of η moves the value by over 20%.", "In r²SCAN and PBEsol the cells have so few levels near the Fermi level that the extrapolation is doubtful.", "The perfect crystal should give zero, but gives 3.7 µΩ·cm in r²SCAN, 3.2 µΩ·cm in PBEsol and 3.1 µΩ·cm in LDA, as the fit can take low transitions between a crystal's own bands for scattering. So the method may not resolve this value, which could be much too high.", "The perfect crystal has few or slow carriers, which so few k-points sample poorly, so with few or weak defects the value may be off severalfold."]}, "run_times": ["relaxations with the learned potential PET-MAD, and not DFT, 4 runs (189 atoms): 17 to 90 s each on 4 vCPUs (AMD EPYC, Intel Xeon).", "PBEsol relaxation, in VASP, 4 runs (189 atoms): 218 to 632 s each on 32 vCPUs (AMD EPYC, Intel Xeon).", "r²SCAN single point with optical matrix elements, in VASP, 6 runs (189 atoms): 730 to 1,338 s each on 32 vCPUs (AMD EPYC, Intel Xeon).", "PBEsol single point with optical matrix elements, in VASP, 6 runs (189 atoms): 580 to 1,032 s each on 32 vCPUs (AMD EPYC, Intel Xeon).", "LDA single point with optical matrix elements, in VASP, 6 runs (189 atoms): 578 to 1,115 s each on 32 vCPUs (AMD EPYC, Intel Xeon)."]}